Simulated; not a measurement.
{"formula": "RbLiMoO4", "space_group": "Cc", "property": "relaxed structure and formation energy", "method": {"name": "r²SCAN", "program": "dft", "known_error": "On oxides and halides in our tests, it missed measured formation enthalpies by 0.07 eV per atom and volumes by 1% on average. Its competing phases and elements may have used one too. Put on one zero, their energies agreed within 0.13 meV per atom in nine of ten, but about one magnetic run in fifty ended in another state."}, "notes": ["A learned potential took the relaxation's first steps, and DFT finished it. No distortion of lower symmetry was looked for, except any that an order of spins or orbitals brings, so the crystal may be unstable against one.", "The hull is built from a list of measured and predicted phases of these elements, in the same method. Most of those were relaxed by a learned potential and then loosely by DFT, which in a few left the potential's cell as it was.", "In our tests the cohesive energies of 22 transition metals missed by 0.4 eV per atom on average, and a compound carries its elements' errors in proportion.", "A label such as O1 counts that element's sites, in the structure's order.", "The formation energy is relative to bcc Rb, bcc Li, bcc Mo and O₂ molecules.", "Our list of phases has no other structure of this formula, so none was compared.", "In a wide-gap oxide of Ti, V, Nb, Ta, Mo or W, the gap in r²SCAN is typically 0 to 15% below the measured edge of absorption, by our tests."], "structure": {"cell": {"a": 9.717, "b": 5.668, "c": 10.034, "beta": 111.07}, "sites": [["Rb", "4a", 0, 0.2187, 0], ["Li", "4a", 0.1194, 0.2407, 0.3708], ["Mo", "4a", 0.2444, 0.2499, 0.7468], ["O", "4a", 0.1152, 0.0594, 0.7783], ["O", "4a", 0.2022, 0.4546, 0.2739], ["O", "4a", 0.236, 0.2118, 0.5693], ["O", "4a", 0.4243, 0.1851, 0.8661]], "relaxed_in": "r²SCAN", "before_relaxation": {"source": "a calculated one from the Materials Project", "space_group": "Cc", "cell": {"a": 9.942, "b": 5.8, "c": 10.233, "beta": 110.76}, "sites": [["Rb", "4a", 0, 0.2237, 0], ["Li", "4a", 0.1219, 0.2422, 0.3701], ["Mo", "4a", 0.2469, 0.2482, 0.7458], ["O", "4a", 0.1209, 0.0559, 0.7793], ["O", "4a", 0.2041, 0.4594, 0.2748], ["O", "4a", 0.2362, 0.214, 0.5679], ["O", "4a", 0.4266, 0.1836, 0.8611]]}}, "values": {"formation_energy_eV_per_atom": -2.312, "energy_above_hull_meV_per_atom": 0, "cohesive_energy_eV_per_atom": 5.07, "band_gap_eV": 5.04, "gap_is_direct": true, "least_direct_gap_eV": 5.04, "density_g_per_cm3": 3.25, "volume_Å3_per_atom": 18.42, "magnetic_order": "none", "dimensions_of_bonding": 3, "is_polar": true, "nearest_neighbours_Å": {"Mo–O": 1.77, "Li–O": 1.9, "Rb–O": 2.92}, "neighbours": {"Rb": "8 O at 2.92 to 3.28 Å and 1 Li at 3.30 Å [2 more O at 3.88 to 3.95 Å]", "Li": "4 O (1 at 1.90, 1 at 1.91 and 2 at 1.93 Å) [LiO₄ tetrahedron, angles 105 to 116°]", "Mo": "4 O at 1.77 Å [MoO₄ tetrahedron]", "O1, O2, O3 and O4": "1 Mo at 1.77 Å, 1 Li at 1.90 to 1.93 Å and 2 Rb at 2.92 to 3.28 Å"}, "shortest_distances_of_other_pairs_Å": {"Li–Mo": 3.4, "Rb–Mo": 3.82}, "lowest_mixture_of_other_formulas": [{"formula": "Li2MoO4", "space_group": "R-3", "share_of_atoms": 0.5, "formation_energy_eV_per_atom": -2.323, "structure_is_from": "the Materials Project"}, {"formula": "Rb2MoO4", "space_group": "C2/m", "share_of_atoms": 0.5, "formation_energy_eV_per_atom": -2.275, "structure_is_from": "the Materials Project"}], "energy_above_that_mixture_meV_per_atom": -13}, "notes_on_the_results": {"notes": ["Through its 4 O, Li shares corners with 4 Mo. Through its 4 O, Mo shares corners with 4 Li. That count leaves out Rb.", "The relaxed crystal is itself among the listed phases, one from the Materials Project, and the Materials Project or the COD lists a sample in its space group.", "No moments survive from a start with parallel spins.", "The band gap is direct, at the zone-boundary point k = (1, 0, 0). The conduction bands are as low at a point near k = (0.06, 0.64, 0), to within 0.01 eV. Here k is in the reciprocal axes of the conventional cell."]}, "run_times": {"relaxation_and_ground_state": ["r²SCAN single point, 2 runs (14 atoms): 17 s (32 k-points, spin-polarised) and 22 s (160 k-points) on 4 vCPUs (AMD EPYC).", "r²SCAN relaxation (14 atoms, 32 k-points, 4 steps): 16 s on 4 vCPUs (AMD EPYC).", "r²SCAN single point with band energies (14 atoms, 32 k-points, bands at 79 k-points): 9 s on 16 vCPUs (AMD EPYC).", "r²SCAN single point with band energies, 2 runs (14 atoms, 32 k-points): 11 s (bands at 15 k-points) and 17 s (bands at 27 k-points) on 4 vCPUs (AMD EPYC).", "Together these used 7.9 vCPU-minutes."]}}